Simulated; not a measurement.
{"formula": "BiAuTe2", "space_group": "R-3m", "property": "electric field gradients and quadrupole couplings", "method": {"name": "r²SCAN+rVV10", "program": "dft", "known_error": "These runs use's own PAW data, which differ from the ground state's."}, "notes": ["Spin–orbit coupling is left out, which can move the gradients at and beside Bi, Au and Te. In our tests it moved some heavy elements' by next to nothing, and Bi's in Bi₂Se₃ by over half.", "The remaining notes are on the crystal's structure and ground state.", "The ground state's two gaps alone don't show whether spin–orbit coupling has inverted the bands.", "Without spin–orbit coupling, the gap in r²SCAN+rVV10 of a compound of Pb, Bi or Po can be far wider than the real one, as it is in PbTe and Bi₂Te₃.", "With spin–orbit coupling a gap in r²SCAN+rVV10 is usually too narrow, unless the bands are inverted, so it needn't be nearer the real one than the gap without."], "structure": {"cell": {"a": 4.568, "c": 25.364}, "sites": [["Bi", "3a", 0, 0, 0], ["Au", "3b", 0, 0, 0.5], ["Te", "6c", 0, 0, 0.3995]], "relaxed_in": "r²SCAN+rVV10", "starting_structure": "a calculated one from the Alexandria database"}, "values": {"sites": {"Bi": {"Vzz_1e21_V_per_m2": 1.91, "asymmetry": 0.0, "Vzz_axis": "along c", "isotope": "209Bi", "quadrupole_coupling_size_MHz": 19.5, "highest_NQR_line_MHz": 3.25}, "Au": {"Vzz_1e21_V_per_m2": -39.1, "asymmetry": 0.0, "isotope": "197Au", "quadrupole_coupling_size_MHz": 517, "highest_NQR_line_MHz": 259}, "Te": {"Vzz_1e21_V_per_m2": 10.4, "asymmetry": 0.0}}}, "ground_state": {"method": "r²SCAN+rVV10", "program": "dft", "energy_above_hull_meV_per_atom": 196, "magnetic_order": "none"}, "notes_on_the_results": {"notes": ["The gradients are for atoms at rest. Vzz is the tensor's principal value of largest size. A coupling is the size of eQVzz/h, for the isotope's tabulated quadrupole moment Q (Stone, IAEA, INDC(NDS)-0833, 2021, and for Bi arXiv:2503.19488).", "By Löwdin's projections in the DFT code, Bi's p orbital along the axis of Vzz holds 0.85 electrons, and the two across it 0.85 each on average. These counts move charge from anions to cations, so they compare only between sites with like neighbours, and to about 0.03 electron. In our tests an imbalance of under 0.2 electron followed the gradient poorly.", "The gradient at Au is less sure than the known error says. Those of linear gold(I) were 11 to 38% too small, and those of square-planar gold(III) up to 1.9 mm/s off, most of all where the measured one is near zero.", "The remaining notes are on the crystal's structure and ground state.", "Another structure of this formula, one built by analogy in space group R-3m too but with its atoms arranged differently, lies 98 meV per atom below the crystal."]}, "run_times": {"this_property": ["r²SCAN+rVV10 single point with electric field gradients (4 atoms, 256 k-points): 10 s on 4 vCPUs (Intel Xeon).", "r²SCAN+rVV10 single point (4 atoms, 256 k-points): 13 s on 4 vCPUs (Intel Xeon).", "Together these used 92 vCPU-seconds."]}}